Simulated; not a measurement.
{"formula": "Zr2NbZn6", "space_group": "P6/mmm", "property": "relaxed structure and formation energy", "method": {"name": "r²SCAN", "program": "dft", "known_error": "On alloys and other crystals with few anions or none in our tests, it missed measured formation enthalpies by 0.05 eV per atom and volumes by 1.5% on average. Its competing phases and elements may have used any of our builds. Put on one zero, their energies agreed within 0.13 meV per atom in nine of ten, but about one magnetic run in fifty ended in another state."}, "notes": ["A learned potential took the relaxation's first steps, and DFT finished it. No distortion of lower symmetry was looked for, except any that an order of spins or orbitals brings, so the crystal may be unstable against one.", "The hull is built from a list of measured and predicted phases of these elements, in the same method. Most of those were relaxed by a learned potential and then loosely by DFT, which in a few left the potential's cell as it was.", "In our tests the cohesive energies of 22 transition metals missed by 0.4 eV per atom on average, and a compound carries its elements' errors in proportion.", "The states at the Fermi level are averaged over about 0.1 eV.", "The formation energy is relative to ω-Zr (lower in r²SCAN than its usual form), bcc Nb and hcp Zn.", "Our list of phases has no other structure of this formula, so none was compared."], "structure": {"cell": {"a": 7.388, "c": 3.118}, "sites": [["Zr", "2c", "1/3", "2/3", 0], ["Nb", "1a", 0, 0, 0], ["Zn", "6k", 0.3297, 0, 0.5]], "relaxed_in": "r²SCAN", "before_relaxation": {"source": "a calculated one from the Alexandria database", "space_group": "P6/mmm", "cell": {"a": 7.473, "c": 3.129}, "sites": [["Zr", "2c", "1/3", "2/3", 0], ["Nb", "1a", 0, 0, 0], ["Zn", "6k", 0.3298, 0, 0.5]]}}, "values": {"formation_energy_eV_per_atom": -0.249, "energy_above_hull_meV_per_atom": 78, "cohesive_energy_eV_per_atom": 3.21, "band_gap_eV": 0.0, "states_at_fermi_level_per_eV_per_atom": 0.7, "unenhanced_sommerfeld_coefficient_mJ_per_K2_per_mol_of_atoms": 1.66, "density_g_per_cm3": 7.52, "volume_Å3_per_atom": 16.38, "magnetic_order": "none", "dimensions_of_bonding": 3, "is_polar": false, "nearest_neighbours_Å": {"Zn–Zn": 2.44, "Nb–Zn": 2.89, "Zr–Zn": 2.93}, "neighbours": {"Zr": "12 Zn at 2.93 Å and 2 Zr at 3.12 Å", "Nb": "12 Zn at 2.89 Å and 2 Nb at 3.12 Å", "Zn": "5 Zn (2 at 2.44, 1 at 2.52 and 2 at 3.12 Å), 2 Nb at 2.89 Å and 4 Zr at 2.93 Å"}, "lowest_mixture_of_other_formulas": [{"formula": "ZrZn2", "space_group": "Fd-3m", "share_of_atoms": 0.667, "formation_energy_eV_per_atom": -0.374, "structure_is_from": "the Materials Project"}, {"formula": "NbZn2", "space_group": "P6_3/mmc", "share_of_atoms": 0.333, "formation_energy_eV_per_atom": -0.232, "structure_is_from": "the Materials Project"}], "energy_above_that_mixture_meV_per_atom": 78}, "notes_on_the_results": {"notes": ["No lower state came from starting with parallel or opposed spins. The first, coarse run had moments, which died in the relaxation."]}, "run_times": {"relaxation_and_ground_state": ["The learned potential PET-MAD, first guess at the structure, which DFT may not use (9 atoms): 16 s on 4 vCPUs (AMD EPYC).", "r²SCAN single point, 11 runs: from 9 s (9 atoms, 72 k-points, spin-polarised) to 39 s (18 atoms, 150 k-points, spin-polarised, light settings) on 4 vCPUs (AMD EPYC), summing to 3.5 min.", "r²SCAN single point (18 atoms, 198 k-points, spin-polarised, light settings): 22 s on 16 vCPUs (AMD EPYC).", "r²SCAN relaxation, 2 runs (9 atoms, 300 k-points, spin-polarised, 5 steps): 13 s each on 16 vCPUs (AMD EPYC).", "r²SCAN single point with band energies (9 atoms, 351 k-points, bands at 152 k-points): 8 s on 16 vCPUs (AMD EPYC).", "Together these used 30 vCPU-minutes."]}}